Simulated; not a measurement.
{"formula": "TaPdZn2", "space_group": "P4/mmm", "property": "relaxed structure and formation energy", "method": {"name": "r²SCAN", "program": "dft", "known_error": "On alloys and other crystals with few anions or none in our tests, it missed measured formation enthalpies by 0.05 eV per atom and volumes by 1.5% on average. Its competing phases and elements may have used any of our builds. Put on one zero, their energies agreed within 0.13 meV per atom in nine of ten, but about one magnetic run in fifty ended in another state."}, "notes": ["A learned potential took the relaxation's first steps, and DFT finished it. No distortion of lower symmetry was looked for, except any that an order of spins or orbitals brings, so the crystal may be unstable against one.", "The values with spin–orbit coupling rest on a further run, with no atom moved. All the others leave it out.", "The hull is built from a list of measured and predicted phases of these elements, in the same method. Most of those were relaxed by a learned potential and then loosely by DFT, which in a few left the potential's cell as it was.", "In our tests the cohesive energies of 22 transition metals missed by 0.4 eV per atom on average, and a compound carries its elements' errors in proportion.", "The states at the Fermi level are averaged over about 0.1 eV.", "The formation energy is relative to bcc Ta, fcc Pd (ferromagnetic in r²SCAN, unlike the real metal; the moments lower that metal by about 10 meV per Pd atom) and hcp Zn.", "Our list of phases has no other structure of this formula, so none was compared."], "values": {"formation_energy_eV_per_atom": -0.258, "energy_above_hull_meV_per_atom": 112, "cohesive_energy_eV_per_atom": 4.01, "band_gap_eV": 0.0, "states_at_fermi_level_per_eV_per_atom": 0.37, "unenhanced_sommerfeld_coefficient_mJ_per_K2_per_mol_of_atoms": 0.87, "density_g_per_cm3": 11.69, "volume_Å3_per_atom": 14.85, "magnetic_order": "none", "formation_energy_with_spin_orbit_eV_per_atom": -0.255, "band_gap_with_spin_orbit_eV": 0.0, "states_at_fermi_level_with_spin_orbit_per_eV_per_atom": 0.37, "dimensions_of_bonding": 3, "is_polar": false, "nearest_neighbours_Å": {"Pd–Zn": 2.62, "Ta–Zn": 2.8}, "neighbours": {"Ta": "8 Zn at 2.80 Å and 4 Ta at 2.90 Å [cuboctahedron]", "Pd": "8 Zn at 2.62 Å and 4 Pd at 2.90 Å [cuboctahedron]", "Zn": "4 Pd at 2.62 Å, 4 Ta at 2.80 Å and 4 Zn at 2.90 Å"}, "shortest_distances_of_other_pairs_Å": {"Ta–Pd": 3.54}, "lowest_mixture_of_other_formulas": [{"formula": "PdZn", "space_group": "P4/mmm", "share_of_atoms": 0.5, "formation_energy_eV_per_atom": -0.596, "structure_is_from": "the Materials Project"}, {"formula": "Ta6Zn7", "space_group": "R-3m", "share_of_atoms": 0.325, "formation_energy_eV_per_atom": -0.154, "structure_is_from": "the Materials Project"}, {"formula": "Ta4Zn3", "space_group": "P6/mmm", "share_of_atoms": 0.175, "formation_energy_eV_per_atom": -0.128, "structure_is_from": "Alexandria"}], "energy_above_that_mixture_meV_per_atom": 112}, "structure": {"cell": {"a": 2.898, "c": 7.073}, "sites": [["Ta", "1a", 0, 0, 0], ["Pd", "1b", 0, 0, 0.5], ["Zn", "2h", 0.5, 0.5, 0.2691]], "relaxed_in": "r²SCAN", "before_relaxation": {"source": "a calculated one from the Alexandria database", "space_group": "P4/mmm", "cell": {"a": 2.893, "c": 7.327}, "sites": [["Ta", "1a", 0, 0, 0], ["Pd", "1b", 0, 0, 0.5], ["Zn", "2h", 0.5, 0.5, 0.2673]]}}, "notes_on_the_results": {"notes": ["No lower state came from starting with parallel or opposed spins."]}, "run_times": {"relaxation_and_ground_state": ["The learned potential PET-MAD, first guess at the structure, which DFT may not use (4 atoms): 14 s on 4 vCPUs (AMD EPYC).", "r²SCAN single point, 9 runs: from 5 s (4 atoms, 576 k-points, light settings) to 25 s (8 atoms, 288 k-points, spin-polarised, light settings) on 4 vCPUs (Intel Xeon), summing to 2.2 min.", "r²SCAN relaxation (4 atoms, 648 k-points, 5 steps): 14 s on 4 vCPUs (Intel Xeon).", "r²SCAN relaxation (4 atoms, 3,468 k-points, 6 steps): 21 s on 16 vCPUs (Intel Xeon).", "r²SCAN single point with band energies (4 atoms, 726 k-points, bands at 333 k-points): 13 s on 4 vCPUs (Intel Xeon).", "r²SCAN single point with density of states (4 atoms, 2,250 k-points): 18 s on 4 vCPUs (Intel Xeon).", "r²SCAN+SOC single point with density of states (4 atoms, 2,250 k-points): 10 s on 16 vCPUs (AMD EPYC).", "Together these used 21 vCPU-minutes."]}}